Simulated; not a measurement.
{"material": "amorphous SiO₂/largely crystalline HfO₂ with an oxide layer of 50% B and 50% Bi", "family": "dipole layers between amorphous silica and largely crystalline hafnia", "design": {"dopant": "Bi", "codopant": "B", "share": 50}, "added_cations_1e14_per_cm2": {"B": 3.63, "Bi": 3.63}, "method": "Learned potentials made this structure. NEP89 quenched the two films, and PET-MAD relaxed them, and then, with every mass set to 25 u, melted the middle of the stack at 5000 K, held it at 3200 K for 4.5 ps, cooled it to 1400 K in 9 ps and then to 100 K, and relaxed it. r²SCAN at 500 eV (PAW, Γ point, dipole correction) then relaxed it for up to 12 steps, towards 0.12 eV/Å. Atoms tagged 0 stayed where the potentials put them, and those tagged 2 moved as one body. The undoped stacks' and crystalline oxides' values were calculated beforehand in the DFT code, with the same PAW files. A threshold shift is the vacuum step of a blank, which is the same stack with a layer of HfO₂, less this stack's.", "check_against_measurements": "This method missed its check: for six elements, differences between mean shifts were 0.32 V off, where 0.25 was allowed and predicting no change gives 0.44. That supports a large change's direction, and not its size. The other quantities are unchecked. No measured shift was compared for B. No measured shift was compared for Bi.", "limits": "There is no silicon channel, gate metal or fixed charge, and the layer was put at the interface by hand. The potentials have no explicit long-range electrostatics. PET-MAD's energies favour large dipoles more than r²SCAN's do, so it probably exaggerates differences between layers. The slab's free faces can set its gap. The melt's height is fixed by an assumed volume for each oxide, which the added thickness mostly repeats.", "note": "This is one small glass. Its step scatters from glass to glass by 0.6 to 1.2 V, depending on the layer, so only the mean of many is a prediction. A state's shares are as the DFT code divides it among the atoms, and another division would give other shares.", "zero_of_the_shifts": "The blank only adds HfO₂ to HfO₂, which should shift nothing, yet its vacuum step lies 0.26 ± 0.05 V from that of the stack with no layer, for an unknown cause. So the zero of these shifts is unsure by about that much, and those from the blank were mostly more negative than the measured ones.", "threshold_shift_of_all_cells_V": {"mean": -0.601, "standard_error": 0.066, "cells": 128, "mean_from_the_stack_with_no_layer": -0.336}, "r2SCAN": {"vacuum_step_hafnia_less_silica_eV": -0.309, "slab_gap_eV": 4.247, "highest_filled_state_shares": {"O": 0.83, "Si": 0.0, "Hf": 0.04, "Bi": 0.13, "B": 0.0}, "lowest_empty_state_shares": {"O": 0.44, "Si": 0.01, "Hf": 0.18, "Bi": 0.35, "B": 0.02}, "threshold_shift_V": -1.109, "largest_force_left_eV_per_angstrom": 0.076, "dopants": {"B": {"effective_coordination_number": 3.24, "oxygen_bond_angstrom": 1.394, "share_of_its_oxygens_on_Si": 0.69, "share_of_its_oxygens_on_Hf": 0.23}, "Bi": {"effective_coordination_number": 4.08, "oxygen_bond_angstrom": 2.217, "share_of_its_oxygens_on_Si": 0.2, "share_of_its_oxygens_on_Hf": 0.73}}, "Si_O_Si_bridges": 41, "oxygens_on_one_Si": 14, "O_O_bonds": 0}, "structure_from_the_learned_potentials": {"cell_angstrom": [10.5, 10.5, 29.0], "elements": "O O O O O O Si O O O O O Si Si O O Si O O Si O O Si Si O O O Si O Si Si O O O O O Si O O O Si O O Si Si Si O Si Si Si Si Si O O Si Si O O O O O Si O O Si O O O O O O O Hf O Hf Hf O Hf Hf Hf O Hf O O O O O O O Hf Hf O Hf Hf O O O O Hf O O O Hf O O O O Hf O O O O O Hf O O O Hf Hf Hf O Hf O O O Hf Hf O O O O O O O O O O Hf Hf O O O Hf O O Bi O Bi O B O O Bi B B O O O O Bi O B O O", "tags": "11011101000011110100001111110101011001101010001011111001111110011000000121112121222212212121211121221121211211122111211112222122112212222121112211111111111111111111", "positions_angstrom": [[6.47, 3.253, 11.324], [4.619, 0.511, 14.269], [5.738, 10.232, 6.217], [5.593, 6.88, 13.959], [6.79, 7.178, 18.255], [4.788, 2.168, 9.801], [6.43, 6.566, 7.445], [2.138, 6.384, 11.588], [1.25, 0.537, 7.33], [0.655, 1.933, 5.21], [3.642, 8.702, 6.655], [6.142, 5.999, 8.967], [6.121, 0.987, 14.619], [4.87, 6.357, 9.894], [10.078, 1.31, 9.001], [9.223, 9.459, 12.796], [0.728, 7.141, 7.846], [2.27, 2.054, 9.27], [9.621, 7.134, 5.3], [8.644, 1.46, 8.184], [10.139, 5.967, 7.604], [3.02, 0.403, 5.537], [4.905, 3.392, 10.878], [10.428, 2.302, 12.593], [8.645, 7.129, 13.942], [9.094, 2.639, 11.684], [10.119, 7.214, 11.724], [9.056, 5.802, 14.8], [0.461, 9.756, 5.104], [5.494, 7.842, 12.663], [0.999, 1.764, 8.367], [4.396, 4.805, 10.129], [2.16, 6.698, 7.194], [0.928, 7.318, 9.425], [7.444, 0.664, 11.543], [4.944, 6.432, 6.731], [1.363, 0.512, 5.714], [7.8, 2.257, 9.341], [7.177, 10.404, 14.094], [7.773, 0.113, 7.958], [3.622, 1.133, 9.449], [8.379, 9.39, 5.788], [5.883, 4.705, 14.91], [7.14, 9.61, 6.845], [4.124, 10.233, 6.594], [3.674, 7.267, 7.366], [2.212, 6.633, 15.391], [10.28, 2.947, 6.194], [1.075, 7.468, 11.028], [9.778, 7.963, 13.128], [1.933, 10.479, 11.745], [7.705, 2.199, 10.979], [0.178, 5.714, 14.718], [0.056, 8.493, 7.251], [9.87, 8.713, 5.798], [7.688, 9.961, 12.622], [10.047, 1.927, 14.12], [1.405, 9.012, 11.375], [3.705, 3.316, 11.963], [8.374, 4.493, 14.086], [0.768, 1.104, 11.788], [9.252, 5.818, 6.247], [8.962, 2.128, 6.732], [5.105, 7.007, 11.336], [7.13, 3.703, 14.755], [9.746, 4.379, 5.604], [3.961, 7.389, 8.961], [6.796, 8.162, 7.508], [7.65, 5.815, 6.653], [4.055, 0.388, 8.088], [0.745, 3.134, 7.51], [3.167, 0.193, 10.671], [5.161, 6.739, 22.365], [8.892, 4.247, 19.462], [5.23, 0.494, 18.591], [8.399, 5.943, 18.319], [5.16, 2.855, 23.839], [6.891, 8.438, 19.825], [3.41, 4.151, 23.469], [1.637, 0.011, 17.934], [1.661, 2.856, 23.841], [6.912, 9.402, 23.466], [10.411, 0.372, 22.08], [6.91, 2.901, 21.884], [3.674, 9.824, 18.071], [5.163, 8.107, 23.836], [5.16, 0.047, 23.891], [3.411, 1.84, 18.08], [3.409, 2.9, 21.884], [10.253, 2.136, 16.086], [3.411, 9.401, 23.466], [6.918, 9.916, 18.338], [6.908, 4.151, 23.469], [0.006, 2.988, 19.827], [5.131, 9.582, 20.085], [10.235, 9.726, 18.23], [3.411, 0.373, 22.077], [7.0, 1.959, 18.219], [8.659, 6.737, 22.367], [10.414, 8.152, 21.88], [8.668, 9.472, 20.144], [8.648, 1.785, 20.259], [10.411, 9.399, 23.468], [1.725, 1.835, 20.278], [3.412, 5.624, 22.08], [0.65, 7.948, 14.049], [5.183, 1.79, 20.148], [1.66, 6.737, 22.364], [1.482, 1.172, 16.176], [7.752, 3.082, 16.137], [6.766, 4.642, 18.208], [8.661, 8.106, 23.838], [8.66, 0.048, 23.896], [6.915, 3.308, 19.743], [1.553, 4.262, 19.546], [3.591, 4.424, 17.892], [10.412, 2.899, 21.887], [8.702, 0.422, 18.696], [10.419, 8.316, 19.756], [3.345, 3.151, 19.709], [10.202, 6.918, 18.301], [5.162, 1.488, 22.366], [3.412, 8.15, 21.882], [1.66, 5.297, 23.892], [5.16, 5.297, 23.893], [5.132, 5.814, 18.431], [1.661, 1.487, 22.368], [8.662, 2.856, 23.841], [3.512, 7.217, 18.094], [5.067, 4.305, 19.968], [8.657, 5.297, 23.895], [6.909, 5.623, 22.079], [1.706, 7.03, 20.164], [6.914, 8.152, 21.881], [1.66, 8.106, 23.835], [6.913, 0.375, 22.078], [1.662, 0.047, 23.894], [3.393, 8.426, 19.782], [10.41, 4.151, 23.47], [1.69, 9.531, 19.796], [5.097, 6.995, 20.19], [8.54, 6.963, 20.223], [8.663, 1.489, 22.37], [10.408, 5.624, 22.081], [0.969, 3.732, 16.598], [2.929, 2.98, 16.263], [2.632, 0.041, 13.204], [3.469, 8.242, 16.096], [8.592, 5.848, 16.325], [3.902, 10.162, 13.467], [6.122, 1.197, 16.237], [6.819, 8.652, 12.22], [1.988, 4.31, 11.06], [7.363, 1.835, 16.771], [5.525, 6.024, 15.06], [0.857, 3.622, 12.648], [4.356, 8.952, 13.027], [8.55, 0.997, 16.649], [5.045, 6.403, 16.255], [1.602, 5.83, 17.969], [1.647, 8.92, 16.82], [1.04, 6.789, 14.716], [10.393, 1.777, 18.24], [6.515, 2.419, 13.967]]}, "structure_after_r2SCAN": {"cell_angstrom": [10.5, 10.5, 29.0], "elements": "O O O O O O Si O O O O O Si Si O O Si O O Si O O Si Si O O O Si O Si Si O O O O O Si O O O Si O O Si Si Si O Si Si Si Si Si O O Si Si O O O O O Si O O Si O O O O O O O Hf O Hf Hf O Hf Hf Hf O Hf O O O O O O O Hf Hf O Hf Hf O O O O Hf O O O Hf O O O O Hf O O O O O Hf O O O Hf Hf Hf O Hf O O O Hf Hf O O O O O O O O O O Hf Hf O O O Hf O O Bi O Bi O B O O Bi B B O O O O Bi O B O O", "tags": "11011101000011110100001111110101011001101010001011111001111110011000000121112121222212212121211121221121211211122111211112222122112212222121112211111111111111111111", "positions_angstrom": [[6.469, 3.382, 11.224], [4.555, 0.726, 13.997], [5.738, 10.232, 6.217], [5.588, 7.047, 13.91], [6.614, 7.355, 18.112], [4.772, 2.19, 9.814], [6.43, 6.566, 7.445], [2.035, 6.419, 11.647], [1.25, 0.537, 7.33], [0.655, 1.933, 5.21], [3.642, 8.702, 6.655], [6.142, 5.999, 8.967], [6.046, 1.155, 14.438], [4.868, 6.369, 9.883], [10.074, 1.305, 8.995], [9.161, 9.607, 12.667], [0.728, 7.141, 7.846], [2.274, 2.073, 9.252], [9.621, 7.134, 5.3], [8.644, 1.46, 8.184], [10.139, 5.967, 7.604], [3.02, 0.403, 5.537], [4.886, 3.451, 10.85], [10.374, 2.339, 12.52], [8.559, 7.315, 13.868], [9.096, 2.726, 11.557], [10.018, 7.312, 11.643], [8.974, 5.972, 14.701], [0.461, 9.756, 5.104], [5.48, 7.949, 12.587], [0.999, 1.764, 8.367], [4.346, 4.834, 10.075], [2.16, 6.698, 7.194], [0.934, 7.277, 9.417], [7.377, 0.783, 11.438], [4.944, 6.432, 6.731], [1.363, 0.512, 5.714], [7.786, 2.328, 9.259], [7.074, 10.516, 13.969], [7.773, 0.113, 7.958], [3.619, 1.149, 9.447], [8.379, 9.39, 5.788], [5.8, 4.827, 14.752], [7.14, 9.61, 6.845], [4.124, 10.233, 6.594], [3.674, 7.267, 7.366], [2.187, 6.788, 15.152], [10.28, 2.947, 6.194], [1.011, 7.5, 11.014], [9.689, 8.112, 13.025], [1.871, 10.505, 11.701], [7.683, 2.308, 10.895], [0.094, 5.904, 14.615], [0.056, 8.493, 7.251], [9.87, 8.713, 5.798], [7.62, 10.079, 12.51], [9.876, 1.965, 14.0], [1.347, 9.06, 11.262], [3.713, 3.401, 11.965], [8.319, 4.664, 13.955], [0.731, 1.154, 11.715], [9.252, 5.818, 6.247], [8.962, 2.128, 6.732], [5.087, 7.028, 11.316], [7.074, 3.861, 14.608], [9.746, 4.379, 5.604], [3.961, 7.389, 8.961], [6.796, 8.162, 7.508], [7.65, 5.815, 6.653], [4.055, 0.388, 8.088], [0.745, 3.134, 7.51], [3.152, 0.228, 10.677], [4.967, 6.956, 22.218], [8.712, 4.437, 19.324], [5.046, 0.683, 18.452], [8.22, 6.119, 18.196], [4.966, 3.072, 23.691], [6.704, 8.625, 19.675], [3.217, 4.368, 23.321], [1.465, 0.137, 17.735], [1.467, 3.073, 23.693], [6.718, 9.619, 23.318], [10.217, 0.59, 21.932], [6.717, 3.119, 21.736], [3.509, 10.001, 17.912], [4.97, 8.324, 23.689], [4.967, 0.265, 23.743], [3.222, 2.025, 17.94], [3.215, 3.118, 21.736], [10.064, 2.289, 15.965], [3.217, 9.619, 23.318], [6.73, 10.1, 18.203], [6.715, 4.368, 23.321], [-0.184, 3.172, 19.68], [4.944, 9.796, 19.951], [10.061, 9.899, 18.065], [3.217, 0.591, 21.929], [6.82, 2.135, 18.053], [8.465, 6.955, 22.219], [10.22, 8.369, 21.732], [8.49, 9.668, 19.996], [8.45, 1.981, 20.107], [10.217, 9.616, 23.32], [1.535, 2.05, 20.132], [3.218, 5.841, 21.932], [0.58, 8.119, 13.903], [5.004, 1.998, 19.992], [1.467, 6.955, 22.216], [1.305, 1.329, 16.032], [7.66, 3.236, 16.002], [6.593, 4.811, 18.064], [8.468, 8.324, 23.69], [8.467, 0.265, 23.748], [6.731, 3.481, 19.594], [1.346, 4.463, 19.384], [3.4, 4.608, 17.763], [10.218, 3.116, 21.739], [8.522, 0.6, 18.551], [10.231, 8.523, 19.609], [3.153, 3.348, 19.565], [10.012, 7.113, 18.173], [4.968, 1.705, 22.218], [3.218, 8.368, 21.734], [1.467, 5.514, 23.744], [4.967, 5.515, 23.745], [4.961, 5.976, 18.306], [1.467, 1.705, 22.22], [8.468, 3.074, 23.694], [3.374, 7.398, 17.955], [4.886, 4.504, 19.836], [8.463, 5.514, 23.747], [6.716, 5.841, 21.931], [1.53, 7.22, 19.99], [6.721, 8.369, 21.733], [1.467, 8.323, 23.688], [6.72, 0.593, 21.931], [1.468, 0.264, 23.746], [3.232, 8.632, 19.636], [10.216, 4.369, 23.323], [1.517, 9.72, 19.631], [4.92, 7.204, 20.05], [8.346, 7.162, 20.079], [8.469, 1.706, 22.222], [10.215, 5.841, 21.933], [0.754, 3.889, 16.44], [2.732, 3.178, 16.134], [2.525, 0.011, 13.179], [3.375, 8.372, 15.956], [8.465, 5.979, 16.206], [3.851, 10.26, 13.34], [5.97, 1.39, 16.045], [6.784, 8.758, 12.079], [1.963, 4.356, 11.091], [7.205, 1.992, 16.622], [5.442, 6.141, 14.956], [0.84, 3.632, 12.658], [4.345, 9.065, 12.915], [8.363, 1.122, 16.505], [4.904, 6.494, 16.132], [1.414, 6.062, 17.862], [1.517, 9.016, 16.659], [0.982, 6.958, 14.555], [10.191, 1.952, 18.093], [6.521, 2.564, 13.789]]}, "run_times": ["melt and quench of 2 cells with the learned potential PET-MAD, 64 runs (164 atoms): 2,165 to 8,249 s each on 4 vCPUs (AMD EPYC, Intel Xeon).", "r²SCAN relaxation, 128 runs (164 atoms): 113 to 926 s each on 16 vCPUs (AMD EPYC, Intel Xeon).", "HSE06 single point, 4 runs (164 atoms): 850 to 1,168 s each on 16 vCPUs (Intel Xeon)."]}